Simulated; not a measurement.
{"formula": "SrBiO3", "space_group": "R3", "property": "piezoelectric response", "method": {"name": "r²SCAN, from the Berry phases and stresses of strained cells, the Born charges and the vibrations at Γ, at 0 K", "program": "dft", "known_error": "In our tests of r²SCAN on three crystals like wurtzite, d₃₃ was 2 to 20% from the measured one, and a soft crystal's coefficients, or those whose electrons' and atoms' parts largely cancel, can be much further off."}, "notes": ["The coefficients are the independent ones of one domain, in Voigt's notation, with x along a and y in the plane of a and b. e is for a held strain, and d for a free crystal. Both change sign in the inverted crystal.", "The values leave out spin–orbit coupling.", "The remaining notes are on the crystal's structure and ground state.", "The gap in r²SCAN is typically 20 to 30% too narrow, by our tests."], "caution": "Some of these results are doubtful; see the notes after them.", "structure": {"cell": {"a": 6.001, "c": 15.801}, "sites": [["Sr", "3a", 0, 0, 0], ["Sr", "3a", 0, 0, 0.2686], ["Bi", "3a", 0, 0, 0.4842], ["Bi", "3a", 0, 0, 0.7834], ["O", "9b", 0.0628, 0.388, 0.066], ["O", "9b", 0.068, 0.7305, 0.55]], "relaxed_in": "r²SCAN", "starting_structure": "a calculated one from the Alexandria database"}, "values": {"largest_longitudinal_e_C_per_m2": 1.11, "largest_longitudinal_d_pC_per_N": 17.3, "largest_shear_d_pC_per_N": 35.0, "size_of_hydrostatic_d_pC_per_N": 5.2, "largest_longitudinal_g_mV_m_per_N": 61.1, "largest_thickness_coupling_k2_percent": 3.0, "largest_shear_thickness_coupling_k2_percent": 14.0, "largest_clamped_film_e31f_C_per_m2": 1.91, "largest_harvesting_figure_GPa": 14.9, "e_C_per_m2": {"e11": -0.3, "e14": 0.46, "e15": -0.05, "e22": 1.05, "e31": 0.43, "e33": 0.5}, "d_pC_per_N": {"d11": -4.8, "d14": 7.3, "d15": -0.5, "d22": 16.7, "d31": 0.8, "d33": 3.6}, "elastic_constants_GPa": {"C11": 168, "C12": 107, "C13": 58.8, "C33": 112, "C44": 40.9, "C14": -0.6, "C15": 4.5}}, "ground_state": {"method": "r²SCAN", "program": "dft", "energy_above_hull_meV_per_atom": 39, "magnetic_order": "none"}, "notes_on_the_results": {"notes": ["The longitudinal e is largest in size along (x, y, z) = (0.09, 0.99, 0.11), at +1.11 C/m². Of that, +0.12 comes from the electrons with the atoms held, and +0.99 from the atoms' shifts.", "A plate's most nearly longitudinal thickness vibration has a coupling k² of up to 3.0%, with the plate's normal along (x, y, z) = (0.10, 0.97, 0.22). Along it, the static permittivity with the cell held is 26.6, and the stiffness against stretching is 165 GPa. A shear thickness vibration's k² is up to 14.0%, with the normal along (x, y, z) = (0.54, 0.83, 0.13). Its motion is along (x, y, z) = (0.84, −0.53, −0.09), with an e of 1.12 C/m² in size and a stiffness at zero field of 31.9 GPa. The static permittivity along that normal is 27.1.", "In a film that its substrate holds in the plane, the transverse coefficient e₃₁,f, which is the charge on its faces for a stretch in the plane, is up to 1.91 C/m² in size, with the film's normal along (x, y, z) = (0.91, 0.40, 0.10). With that normal, e₃₁,f is +1.91 C/m² for a stretch along (x, y, z) = (−0.41, 0.87, 0.27), against +0.29 for one across that. Of the +1.91, +0.26 comes from the electrons with the atoms held, and +1.65 from the atoms' shifts. The harvesting figure e₃₁,f²/ε is up to 14.9 GPa, with the normal along (x, y, z) = (0.91, 0.37, 0.20), where e₃₁,f is 1.90 C/m² in size and the film's relative permittivity is 27.4.", "In size, the largest longitudinal d is 17.3 pC/N, along (x, y, z) = (0.09, 1.00, 0.00). The largest voltage coefficient g of a plate with electrodes on its faces, which is d over the free crystal's permittivity, both along its normal, is 61.1 mV m/N, along (x, y, z) = (0.09, 1.00, 0.00). The largest shear coefficient of any cut is 35.0 pC/N in size, with the field along (x, y, z) = (0.57, 0.81, 0.10), and the shear in a plane that contains the field. The hydrostatic coefficient, which is the polarisation that an equal pressure on all sides gives, is 5.2 pC/N in size. For a field along the polar axis, in whichever sense gives the larger result, the least of the three principal strain coefficients is 0.8 pC/N. That is no further from zero than its error of 0.8 pC/N, so its sign isn't settled.", "The remaining notes are on the crystal's structure and ground state.", "The crystal lies 39 meV per atom above another structure of this formula, a measured one (COD 1008815) in space group P2_1/c."]}, "run_times": {"this_property": ["r²SCAN DFPT Γ-point phonons, permittivity and Born charges with their ground state (10 atoms, 98 k-points, further k-points of its own for the field's response): 24 s on 16 vCPUs (AMD EPYC).", "r²SCAN single point with Berry-phase polarisation, 5 runs (10 atoms, 4×4×4 k-mesh): 10 to 18 s each on 4 vCPUs (AMD EPYC), summing to 69 s.", "Together these used 11 vCPU-minutes."]}}